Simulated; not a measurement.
{"formula": "V2Ru2Ga", "space_group": "Cmcm", "property": "orbital make-up of the electronic states", "method": {"name": "r²SCAN, with Löwdin's projections of the states", "program": "our DFT code", "known_error": "In our tests on 61 crystals, our DFT code and VASP agreed within 0.05 eV on a centre and 1 point on a share nine times in ten, but another choice of orbitals often changes a share by 10 to 60% of itself, and typically moves a centre by 0.1 eV, or by 0.3 for an early metal's d and 0.7 for a metal's p."}, "notes": ["Our DFT code projects the states on free atoms' orbitals, made orthogonal by Löwdin's method, and our own script averages over energy, so counts and shares are approximate.", "A shell's centre is the mean energy of the middle 80% of its filled states, over all its element's atoms, and its marks are the means around their 10% and 90% points. Its count includes its share of the bonds, so a formally empty shell has one too.", "Energies are from the Fermi level, and states are counted down to −12 eV, or −17 for V 3d, Ga 4s and Ga 4p. A shell may have gaps between its marks, so its centre is a mean and needn't be a level. Weight in a distant band can pull a mark far out, and the centre too.", "Densities of states are of both spins, and are converged to about 5%, except beside narrow peaks and in dips. Those at the Fermi level are averaged over about 0.1 eV, so beside a steep edge they take in its tail.", "The rest of the states lies in shells that aren't named, such as most elements' outer s, or in no orbital, as between the atoms. Most metals' empty p shells aren't projected on, so their neighbours' counts and shares take in part of that weight."], "caution": "The crystal's structure or ground state is in some doubt; see the notes after the results.", "structure": {"cell": {"a": 3.011, "b": 21.22, "c": 4.189}, "sites": [["V", "4c", 0, 0.0519, 0.25], ["V", "4c", 0, 0.2461, 0.25], ["Ru", "4c", 0, 0.4536, 0.25], ["Ru", "4c", 0, 0.6473, 0.25], ["Ga", "4c", 0, 0.8489, 0.25]], "relaxed_in": "r²SCAN", "starting_structure": "a calculated one from the Alexandria database"}, "values": {"filled_shells": {"V 3d": {"electrons_per_atom": 3.8, "centre_eV": -2.25, "lower_mark_eV": -4.7, "upper_mark_eV": -0.4}, "Ru 4d": {"electrons_per_atom": 7.3, "centre_eV": -3.12, "lower_mark_eV": -5.1, "upper_mark_eV": -1.1}, "Ga 4s": {"electrons_per_atom": 1.1, "centre_eV": -7.73, "lower_mark_eV": -9.4, "upper_mark_eV": -3.9}, "Ga 4p": {"electrons_per_atom": 2.4, "centre_eV": -3.75, "lower_mark_eV": -6.5, "upper_mark_eV": -1.2}}, "states_at_the_fermi_level_per_eV_per_atom": 0.37, "mean_states_per_eV_per_atom_in_ranges_from_the_fermi_level": {"−1.5 to 0 eV": 0.8, "−0.3 to 0 eV": 0.54, "0 to 0.3 eV": 0.44, "0 to 1.5 eV": 1.15}, "shares_at_the_fermi_level_percent": {"V 3d": 63, "Ru 4d": 24, "Ga 4p": 4, "Ga 4s": 1, "the rest": 8}, "states_at_the_fermi_level_per_eV_per_atom_of_its_element": {"V 3d": 0.59, "Ru 4d": 0.23, "Ga 4s": 0.016, "Ga 4p": 0.082}}, "ground_state": {"method": "r²SCAN", "program": "our DFT code", "energy_above_hull_meV_per_atom": 79, "magnetic_order": "antiferromagnetic", "kind_of_order_is_decided_in_this_method": false}, "notes_on_the_results": {"notes": ["Within 1.5 eV of the Fermi level the density of states, per eV and atom and averaged over about 0.1 eV, is highest (1.64) at +1.45 eV. Within 1.5 eV of the Fermi level it is lowest (0.37) at the Fermi level.", "The remaining notes are on the crystal's structure and ground state.", "The magnetic order is undecided, since the lowest states are too close to rank with confidence. Only some starts reach its moments, and DFT often gives such a metal moments that the real one lacks, so this one's may not be real."]}, "run_times": {"this_property": ["Our DFT code, r²SCAN single point with density of states (10 atoms, 1,296 k-points, 7,744-point k-mesh for the density of states, spin-polarised): 12 min on 16 vCPUs (AMD EPYC)."]}}